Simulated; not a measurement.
{"formula": "AcH(CN2)", "space_group": "Cmcm", "property": "electric field gradients and quadrupole couplings", "method": {"name": "r²SCAN", "program": "dft", "known_error": "In our tests on 74 crystals, 83 quadrupole couplings of various elements lay typically 10% from the measured ones, and within 25% four times in five, though small ones can be far off."}, "notes": ["The gradients are for atoms at rest. Vzz is the tensor's principal value of largest size. A coupling is the size of eQVzz/h, for the isotope's tabulated quadrupole moment Q (Stone, IAEA, INDC(NDS)-0833, 2021).", "We haven't compared a gradient at Ac with measurement, so the known error doesn't cover it.", "Our tests had no ²H, and no ¹⁴N in a molecule. Where water or a CH₃, NH₃ or NH₄ group turns, a measured coupling is an average, and can be far smaller.", "The values leave out spin–orbit coupling.", "The remaining notes are on the crystal's structure and ground state.", "Another structure of this formula may hold other molecules, as an isomer does, and then isn't a form of the same compound.", "The gap in r²SCAN is typically 20 to 30% too narrow, by our tests."], "caution": "Some of these results are doubtful; see the notes after them.", "structure": {"cell": {"a": 4.095, "b": 8.945, "c": 7.943}, "sites": [["Ac", "4c", 0, 0.2825, 0.25], ["C", "4a", 0, 0, 0], ["N", "8f", 0, 0.1296, 0.55], ["H", "4c", 0, 0.5824, 0.25]], "relaxed_in": "r²SCAN", "starting_structure": "a calculated one from the Alexandria database"}, "values": {"sites": {"Ac": {"Vzz_1e21_V_per_m2": 27.6, "asymmetry": 0.01}, "C": {"Vzz_1e21_V_per_m2": -4.23, "asymmetry": 0.01}, "N": {"Vzz_1e21_V_per_m2": 1.22, "asymmetry": 0.63, "Vzz_axis": "towards a neighbouring C", "isotope": "14N", "quadrupole_coupling_size_MHz": 0.604, "highest_NQR_line_MHz": 0.548}, "H": {"Vzz_1e21_V_per_m2": -0.177, "asymmetry": 0.84, "isotope": "2H", "quadrupole_coupling_size_MHz": 0.012, "highest_NQR_line_MHz": 0.012}}}, "ground_state": {"method": "r²SCAN", "program": "dft", "energy_above_hull_meV_per_atom": 10, "magnetic_order": "none"}, "notes_on_the_results": {"notes": ["By Löwdin's projections, N's p orbital along the axis of Vzz holds 1.31 electrons, and the two across it 1.37 each on average. These counts move charge from anions to cations, so they compare only between sites with like neighbours, and to about 0.03 electron. In our tests an imbalance of under 0.2 electron followed the gradient poorly.", "Where the asymmetry is near 1, Vzz's sign and axis say little.", "The remaining notes are on the crystal's structure and ground state.", "The crystal lies 10 meV per atom above another structure of this formula, one built by analogy with a form of LaCN₂Cl, in space group P2_1/m."]}, "run_times": {"this_property": ["r²SCAN single point with electric field gradients (10 atoms, 320 k-points): 7 s on 4 vCPUs (AMD EPYC).", "r²SCAN single point (10 atoms, 320 k-points): 25 s on 4 vCPUs (Intel Xeon).", "Together these used 2.1 vCPU-minutes."]}}